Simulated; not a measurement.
{"material": "amorphous Al₀.₆Si₀.₄O₁.₂₄N₀.₃₁ on 4H-SiC", "family": "amorphous insulators on GaN and silicon carbide", "design": {"channel": "4H-SiC", "host": "Al", "guest": "Si", "share": 0.4, "nitrogen": 0.2}, "what": "one periodic stack of amorphous Al₀.₆Si₀.₄O₁.₂₄N₀.₃₁ and 4H-SiC(0001), with two interfaces", "formula": "Al27C120H24N15O66Si138", "method": "Quenched from the melt with the learned potential PET-MAD, and partly relaxed in r²SCAN with the channel's inner planes held. The barriers use this stack's line-up, HSE06 edges for the channel, and dielectric-dependent PBE0 edges for the vibrating glass. The channel is two mirrored halves, whose backs are capped with hydrogen and face each other across a gap.", "check_against_measurements": {"summary": "Barriers for holes were compared with 18 photoemission values from three groups, mostly of simple oxides on GaN. A change of insulator within one group's values was 0.63 eV off, against 1.03 eV for predicting no change, but among the metal oxides alone it was hardly better than predicting no change. Barriers for electrons failed the same check (1.6 eV off, no better than no change), and oxynitrides, the interface's own dipole and the other properties are unchecked.", "properties": {"barrier for holes": {"bar": "missed, with an error in a change of 0.63 eV, where 0.5 was allowed and predicting no change gives 1.03", "least_change_taken_as_resolved": "0.65 eV"}}, "failed": {"barrier for electrons": "an error in a change of 1.63 eV, against a bar of 0.50 and 1.60 for predicting no change"}}, "known_limit": "Against 12 measured cases on GaN and SiC, ten of this method's conduction edges were within about 0.8 eV, as often high as low. MgO's was about 3 eV too low, and that of an oxide of Al and Ti 1.5 eV too high. So a change in the barrier for electrons between insulators was no better than predicting none.", "caveats": ["By our own rule, a cell is partly crystallised if its cations' strongest Bragg peak is over half a perfect crystal's. Glassy ones have 0.15 to 0.4 of it, and some lie between.", "The hybrid's gaps of these glasses can miss those of real films by about 2 eV either way. Silica's is 9.9 eV against a measured 8.9 (Afanas'ev and Stesmans, 2000), and MgO's barriers on GaN are 2.3 eV for holes and 0.1 for electrons, against a measured 1.2 and 2.8 (Supardan and colleagues, 2019)."], "against_photoemission": "This very pair wasn't compared. In the check's Al₂O₃ on 4H-SiC, the insulator's conduction edge over the channel's valence edge is 0.82 eV below one group's measured value, and the barrier for holes is 0.71 eV above one group's measured value. Nitrogen moves the valence edge, and this design may miss by another amount.", "quench_ps": 13.8, "partly_crystallised": false, "strongest_bragg_peak_of_the_cations": 0.224, "barriers_ev": {"electrons": 0.58, "holes": 2.955}, "r2scan_gap_at_one_k_point_ev": 2.198, "largest_force_left_ev_angstrom": 0.043, "structure_from_learned_potential": {"lattice_angstrom": [[9.228, 5.328, 0.0], [-9.228, 5.328, 0.0], [0.0, 0.0, 46.193]], "sites_fractional": [["Si", 0.0003, 0.4999, 0.5926], ["Si", 0.1635, 0.8296, 0.5943], ["Si", 0.0071, 0.0048, 0.5947], ["Si", 0.1629, 0.33, 0.5954], ["Si", 0.3313, 0.667, 0.5927], ["Si", 0.343, 0.1765, 0.5958], ["Si", 0.5023, 0.5079, 0.5921], ["Si", 0.6752, 0.8337, 0.5937], ["Si", 0.5036, 0.9954, 0.5936], ["Si", 0.6696, 0.3329, 0.5936], ["Si", 0.8328, 0.665, 0.5927], ["Si", 0.8363, 0.1717, 0.5933], ["C", 0.1657, 0.6662, 0.5791], ["C", 0.3356, 0.001, 0.5821], ["C", 0.173, 0.1694, 0.5805], ["C", 0.3299, 0.4984, 0.5806], ["C", 0.5041, 0.8303, 0.5797], ["C", 0.5058, 0.3392, 0.5802], ["C", 0.6704, 0.6695, 0.5782], ["C", 0.8375, 0.0041, 0.581], ["C", 0.6667, 0.1651, 0.5798], ["C", 0.8341, 0.4995, 0.5793], ["C", 0.9997, 0.8342, 0.5804], ["C", 0.0015, 0.3343, 0.5791], ["Si", 0.1662, 0.6664, 0.5386], ["Si", 0.3334, 0.0004, 0.5399], ["Si", 0.1681, 0.1672, 0.5395], ["Si", 0.3319, 0.4991, 0.5392], ["Si", 0.501, 0.8327, 0.5388], ["Si", 0.501, 0.3341, 0.5391], ["Si", 0.6674, 0.6674, 0.5382], ["Si", 0.834, 0.0008, 0.5393], ["Si", 0.6665, 0.1663, 0.5389], ["Si", 0.8331, 0.4998, 0.5387], ["Si", 1.0, 0.8338, 0.5392], ["Si", 0.0005, 0.3334, 0.5388], ["C", 0.1667, 0.5, 0.5252], ["C", 0.3333, 0.8333, 0.5252], ["C", 0.1667, 1.0, 0.5252], ["C", 0.3333, 0.3333, 0.5252], ["C", 0.5, 0.6667, 0.5252], ["C", 0.5, 0.1667, 0.5252], ["C", 0.6667, 0.5, 0.5252], ["C", 0.8333, 0.8333, 0.5252], ["C", 0.6667, 1.0, 0.5252], ["C", 0.8333, 0.3333, 0.5252], ["C", 0.0, 0.6667, 0.5252], ["C", 0.0, 0.1667, 0.5252], ["Si", 0.1667, 0.5, 0.4842], ["Si", 0.3333, 0.8333, 0.4842], ["Si", 0.1667, 1.0, 0.4842], ["Si", 0.3333, 0.3333, 0.4842], ["Si", 0.5, 0.6667, 0.4842], ["Si", 0.5, 0.1667, 0.4842], ["Si", 0.6667, 0.5, 0.4842], ["Si", 0.8333, 0.8333, 0.4842], ["Si", 0.6667, 1.0, 0.4842], ["Si", 0.8333, 0.3333, 0.4842], ["Si", 0.0, 0.6667, 0.4842], ["Si", 0.0, 0.1667, 0.4842], ["C", 0.1667, 0.6667, 0.4706], ["C", 0.3333, 0.0, 0.4706], ["C", 0.1667, 0.1667, 0.4706], ["C", 0.3333, 0.5, 0.4706], ["C", 0.5, 0.8333, 0.4706], ["C", 0.5, 0.3333, 0.4706], ["C", 0.6667, 0.6667, 0.4706], ["C", 0.8333, 0.0, 0.4706], ["C", 0.6667, 0.1667, 0.4706], ["C", 0.8333, 0.5, 0.4706], ["C", 0.0, 0.8333, 0.4706], ["C", 0.0, 0.3333, 0.4706], ["Si", 0.1667, 0.6667, 0.4297], ["Si", 0.3333, 0.0, 0.4297], ["Si", 0.1667, 0.1667, 0.4297], ["Si", 0.3333, 0.5, 0.4297], ["Si", 0.5, 0.8333, 0.4297], ["Si", 0.5, 0.3333, 0.4297], ["Si", 0.6667, 0.6667, 0.4297], ["Si", 0.8333, 0.0, 0.4297], ["Si", 0.6667, 0.1667, 0.4297], ["Si", 0.8333, 0.5, 0.4297], ["Si", 0.0, 0.8333, 0.4297], ["Si", 0.0, 0.3333, 0.4297], ["C", 1.0, 0.5, 0.4162], ["C", 0.1667, 0.8333, 0.4162], ["C", 0.0, 0.0, 0.4162], ["C", 0.1667, 0.3333, 0.4162], ["C", 0.3333, 0.6667, 0.4162], ["C", 0.3333, 0.1667, 0.4162], ["C", 0.5, 0.5, 0.4162], ["C", 0.6667, 0.8333, 0.4162], ["C", 0.5, 1.0, 0.4162], ["C", 0.6667, 0.3333, 0.4162], ["C", 0.8333, 0.6667, 0.4162], ["C", 0.8333, 0.1667, 0.4162], ["Si", 1.0, 0.5, 0.3752], ["Si", 0.1667, 0.8333, 0.3752], ["Si", 0.0, 0.0, 0.3752], ["Si", 0.1667, 0.3333, 0.3752], ["Si", 0.3333, 0.6667, 0.3752], ["Si", 0.3333, 0.1667, 0.3752], ["Si", 0.5, 0.5, 0.3752], ["Si", 0.6667, 0.8333, 0.3752], ["Si", 0.5, 1.0, 0.3752], ["Si", 0.6667, 0.3333, 0.3752], ["Si", 0.8333, 0.6667, 0.3752], ["Si", 0.8333, 0.1667, 0.3752], ["C", 0.1667, 0.6667, 0.3616], ["C", 0.3333, 0.0, 0.3616], ["C", 0.1667, 0.1667, 0.3616], ["C", 0.3333, 0.5, 0.3616], ["C", 0.5, 0.8333, 0.3616], ["C", 0.5, 0.3333, 0.3616], ["C", 0.6667, 0.6667, 0.3616], ["C", 0.8333, 0.0, 0.3616], ["C", 0.6667, 0.1667, 0.3616], ["C", 0.8333, 0.5, 0.3616], ["C", 0.0, 0.8333, 0.3616], ["C", 0.0, 0.3333, 0.3616], ["H", 0.1667, 0.6667, 0.3384], ["H", 0.3333, 0.0, 0.3384], ["H", 0.1667, 0.1667, 0.3384], ["H", 0.3333, 0.5, 0.3384], ["H", 0.5, 0.8333, 0.3384], ["H", 0.5, 0.3333, 0.3384], ["H", 0.6667, 0.6667, 0.3384], ["H", 0.8333, 0.0, 0.3384], ["H", 0.6667, 0.1667, 0.3384], ["H", 0.8333, 0.5, 0.3384], ["H", 0.0, 0.8333, 0.3384], ["H", 0.0, 0.3333, 0.3384], ["Si", 0.9943, 0.5004, 0.9995], ["Si", 0.1651, 0.8353, 0.9987], ["Si", 0.0081, 0.0135, 0.9986], ["Si", 0.1675, 0.3392, 0.0016], ["Si", 0.3306, 0.6709, 0.0005], ["Si", 0.3297, 0.1698, 0.0023], ["Si", 0.4959, 0.5042, 0.0029], ["Si", 0.6591, 0.8281, 0.0009], ["Si", 0.4964, 0.0006, 0.9984], ["Si", 0.661, 0.3381, 0.9992], ["Si", 0.8319, 0.6754, 0.9993], ["Si", 0.8305, 0.1668, 0.999], ["C", 0.1629, 0.6676, 0.0131], ["C", 0.3317, 0.0023, 0.0133], ["C", 0.1677, 0.1739, 0.0154], ["C", 0.3306, 0.506, 0.0147], ["C", 0.4974, 0.8359, 0.0138], ["C", 0.4973, 0.3366, 0.0146], ["C", 0.6648, 0.6674, 0.015], ["C", 0.8312, 0.9996, 0.0117], ["C", 0.6649, 0.1692, 0.0121], ["C", 0.8302, 0.5053, 0.013], ["C", 0.0014, 0.8405, 0.0122], ["C", 0.9972, 0.3332, 0.0132], ["Si", 0.1658, 0.6668, 0.0542], ["Si", 0.3331, 0.0, 0.0543], ["Si", 0.1665, 0.1675, 0.0553], ["Si", 0.3326, 0.5012, 0.0553], ["Si", 0.4995, 0.834, 0.0546], ["Si", 0.5002, 0.3338, 0.055], ["Si", 0.6669, 0.6667, 0.0552], ["Si", 0.8331, 0.0001, 0.0538], ["Si", 0.6664, 0.1669, 0.0538], ["Si", 0.8328, 0.5013, 0.054], ["Si", 0.0006, 0.8347, 0.0538], ["Si", 0.9992, 0.3329, 0.0544], ["C", 0.1667, 0.5, 0.068], ["C", 0.3333, 0.8333, 0.068], ["C", 0.1667, 1.0, 0.068], ["C", 0.3333, 0.3333, 0.068], ["C", 0.5, 0.6667, 0.068], ["C", 0.5, 0.1667, 0.068], ["C", 0.6667, 0.5, 0.068], ["C", 0.8333, 0.8333, 0.068], ["C", 0.6667, 1.0, 0.068], ["C", 0.8333, 0.3333, 0.068], ["C", 0.0, 0.6667, 0.068], ["C", 0.0, 0.1667, 0.068], ["Si", 0.1667, 0.5, 0.109], ["Si", 0.3333, 0.8333, 0.109], ["Si", 0.1667, 1.0, 0.109], ["Si", 0.3333, 0.3333, 0.109], ["Si", 0.5, 0.6667, 0.109], ["Si", 0.5, 0.1667, 0.109], ["Si", 0.6667, 0.5, 0.109], ["Si", 0.8333, 0.8333, 0.109], ["Si", 0.6667, 1.0, 0.109], ["Si", 0.8333, 0.3333, 0.109], ["Si", 0.0, 0.6667, 0.109], ["Si", 0.0, 0.1667, 0.109], ["C", 0.1667, 0.6667, 0.1227], ["C", 0.3333, 0.0, 0.1227], ["C", 0.1667, 0.1667, 0.1227], ["C", 0.3333, 0.5, 0.1227], ["C", 0.5, 0.8333, 0.1227], ["C", 0.5, 0.3333, 0.1227], ["C", 0.6667, 0.6667, 0.1227], ["C", 0.8333, 0.0, 0.1227], ["C", 0.6667, 0.1667, 0.1227], ["C", 0.8333, 0.5, 0.1227], ["C", 0.0, 0.8333, 0.1227], ["C", 0.0, 0.3333, 0.1227], ["Si", 0.1667, 0.6667, 0.1635], ["Si", 0.3333, 0.0, 0.1635], ["Si", 0.1667, 0.1667, 0.1635], ["Si", 0.3333, 0.5, 0.1635], ["Si", 0.5, 0.8333, 0.1635], ["Si", 0.5, 0.3333, 0.1635], ["Si", 0.6667, 0.6667, 0.1635], ["Si", 0.8333, 0.0, 0.1635], ["Si", 0.6667, 0.1667, 0.1635], ["Si", 0.8333, 0.5, 0.1635], ["Si", 0.0, 0.8333, 0.1635], ["Si", 0.0, 0.3333, 0.1635], ["C", 1.0, 0.5, 0.177], ["C", 0.1667, 0.8333, 0.177], ["C", 0.0, 0.0, 0.177], ["C", 0.1667, 0.3333, 0.177], ["C", 0.3333, 0.6667, 0.177], ["C", 0.3333, 0.1667, 0.177], ["C", 0.5, 0.5, 0.177], ["C", 0.6667, 0.8333, 0.177], ["C", 0.5, 1.0, 0.177], ["C", 0.6667, 0.3333, 0.177], ["C", 0.8333, 0.6667, 0.177], ["C", 0.8333, 0.1667, 0.177], ["Si", 1.0, 0.5, 0.218], ["Si", 0.1667, 0.8333, 0.218], ["Si", 0.0, 0.0, 0.218], ["Si", 0.1667, 0.3333, 0.218], ["Si", 0.3333, 0.6667, 0.218], ["Si", 0.3333, 0.1667, 0.218], ["Si", 0.5, 0.5, 0.218], ["Si", 0.6667, 0.8333, 0.218], ["Si", 0.5, 1.0, 0.218], ["Si", 0.6667, 0.3333, 0.218], ["Si", 0.8333, 0.6667, 0.218], ["Si", 0.8333, 0.1667, 0.218], ["C", 0.1667, 0.6667, 0.2317], ["C", 0.3333, 0.0, 0.2317], ["C", 0.1667, 0.1667, 0.2317], ["C", 0.3333, 0.5, 0.2317], ["C", 0.5, 0.8333, 0.2317], ["C", 0.5, 0.3333, 0.2317], ["C", 0.6667, 0.6667, 0.2317], ["C", 0.8333, 0.0, 0.2317], ["C", 0.6667, 0.1667, 0.2317], ["C", 0.8333, 0.5, 0.2317], ["C", 0.0, 0.8333, 0.2317], ["C", 0.0, 0.3333, 0.2317], ["H", 0.1667, 0.6667, 0.2548], ["H", 0.3333, 0.0, 0.2548], ["H", 0.1667, 0.1667, 0.2548], ["H", 0.3333, 0.5, 0.2548], ["H", 0.5, 0.8333, 0.2548], ["H", 0.5, 0.3333, 0.2548], ["H", 0.6667, 0.6667, 0.2548], ["H", 0.8333, 0.0, 0.2548], ["H", 0.6667, 0.1667, 0.2548], ["H", 0.8333, 0.5, 0.2548], ["H", 0.0, 0.8333, 0.2548], ["H", 0.0, 0.3333, 0.2548], ["Si", 0.669, 0.6413, 0.6447], ["N", 0.309, 0.2144, 0.7458], ["O", 0.1774, 0.8291, 0.9638], ["O", 0.1429, 0.7536, 0.7531], ["Si", 0.8456, 0.3425, 0.6441], ["O", 0.2694, 0.3263, 0.7966], ["O", 0.8484, 0.1763, 0.7328], ["O", 0.8302, 0.1736, 0.962], ["O", 0.0258, 0.403, 0.8753], ["O", 0.5863, 0.8491, 0.884], ["Si", 0.7285, 0.7478, 0.9433], ["Al", 0.0431, 0.1609, 0.6529], ["N", 0.3429, 0.3269, 0.924], ["N", 0.2894, 0.6485, 0.8557], ["Al", 0.3245, 0.8357, 0.9464], ["O", 0.1877, 0.3917, 0.7314], ["Al", 0.7391, 0.5358, 0.7544], ["O", 0.1395, 0.3144, 0.6301], ["Al", 0.703, 0.8963, 0.6684], ["O", 0.478, 0.9747, 0.9635], ["O", 0.1447, 0.8044, 0.6285], ["O", 0.651, 0.1008, 0.7855], ["O", 0.0399, 0.2431, 0.8319], ["Al", 0.8177, 0.1682, 0.6942], ["O", 0.0724, 0.4262, 0.7864], ["Al", 0.4885, 0.346, 0.9505], ["N", 0.6808, 0.3225, 0.6315], ["O", 0.3223, 0.7062, 0.7246], ["O", 0.2813, 0.8896, 0.8523], ["O", 0.4766, 0.4965, 0.9671], ["Al", 0.9224, 0.5015, 0.7056], ["O", 0.6045, 0.4666, 0.6672], ["Al", 0.4007, 0.7577, 0.8883], ["O", 0.4569, 0.5906, 0.764], ["Si", 0.9355, 0.7476, 0.8672], ["Al", 0.2769, 0.3063, 0.7132], ["O", 0.1921, 0.3566, 0.9648], ["O", 0.1981, 0.2244, 0.6805], ["N", 0.8623, 0.5745, 0.8811], ["Al", 0.3981, 0.0999, 0.7442], ["O", 0.9438, 0.7687, 0.8334], ["O", 0.8837, 0.0643, 0.6756], ["O", 0.6283, 0.8768, 0.7503], ["Al", 0.6846, 0.5683, 0.8886], ["O", 0.8878, 0.6147, 0.779], ["O", 0.3234, 0.6825, 0.6279], ["Si", 0.755, 0.8973, 0.8877], ["O", 0.6373, 0.6043, 0.9224], ["O", 0.7367, 0.764, 0.7893], ["N", 0.0775, 0.6781, 0.6958], ["Al", 0.0109, 0.3238, 0.7489], ["O", 0.8246, 0.7027, 0.9643], ["Al", 0.3539, 0.5685, 0.7304], ["O", 0.3308, 0.669, 0.9638], ["O", 0.4528, 0.8788, 0.8174], ["Si", 0.1781, 0.2111, 0.9445], ["O", 0.834, 0.3382, 0.9133], ["Si", 0.6334, 0.7383, 0.7617], ["Si", 0.2559, 0.9497, 0.8821], ["Al", 0.6407, 0.5664, 0.702], ["O", 0.499, 0.1522, 0.8256], ["O", 0.5241, 0.4045, 0.8749], ["O", 0.9781, 0.4832, 0.628], ["O", 0.4407, 0.4842, 0.7109], ["Si", 0.2148, 0.5024, 0.8781], ["O", 0.5618, 0.1185, 0.7314], ["Al", 0.4165, 0.3951, 0.771], ["O", 0.0279, 0.1859, 0.7737], ["O", 0.5171, 0.5437, 0.6268], ["N", 0.3519, 0.1378, 0.8807], ["O", 0.8666, 0.0491, 0.8729], ["Al", 0.8142, 0.3385, 0.9493], ["O", 0.7586, 0.5001, 0.7174], ["Al", 0.1415, 0.8077, 0.6656], ["O", 0.017, 0.0205, 0.6295], ["Si", 0.2109, 0.7657, 0.7199], ["O", 0.326, 0.8713, 0.9066], ["O", 0.9723, 0.4775, 0.9651], ["O", 0.9742, 0.4687, 0.742], ["Si", 0.2889, 0.768, 0.8313], ["O", 0.326, 0.1921, 0.9667], ["O", 0.3119, 0.9477, 0.7198], ["Al", 0.2723, 0.1194, 0.6648], ["O", 0.0565, 0.1991, 0.9176], ["Al", 0.0194, 0.2191, 0.8699], ["O", 0.0782, 0.8713, 0.8854], ["O", 0.7138, 0.723, 0.6773], ["Al", 0.9042, 0.0764, 0.9397], ["N", 0.3769, 0.2105, 0.6324], ["O", 0.6376, 0.7926, 0.9661], ["O", 0.5144, 0.9691, 0.6287], ["Al", 0.5359, 0.2357, 0.8589], ["O", 0.6985, 0.8207, 0.6298], ["N", 0.1669, 0.7229, 0.8044], ["Si", 0.1913, 0.8617, 0.7824], ["O", 0.6413, 0.0247, 0.6878], ["O", 0.5141, 0.7741, 0.6684], ["Al", 0.9055, 0.7779, 0.7973], ["Al", 0.149, 0.1168, 0.7705], ["O", 0.7207, 0.2994, 0.8636], ["O", 0.6957, 0.6691, 0.7376], ["Al", 0.3372, 0.5161, 0.9433], ["Si", 0.352, 0.2975, 0.8883], ["O", 0.2317, 0.3444, 0.8729], ["Si", 0.8607, 0.4114, 0.8823], ["N", 0.3065, 0.5832, 0.9089], ["N", 0.6488, 0.3376, 0.962], ["N", 0.8011, 0.9005, 0.9228], ["Si", 0.4231, 0.8195, 0.6483], ["O", 0.8422, 0.1956, 0.6292], ["O", 0.7797, 0.7579, 0.8747], ["N", 0.8684, 0.346, 0.6804], ["O", 0.1392, 0.9588, 0.6761], ["N", 0.0839, 0.9365, 0.7839], ["Al", 0.6736, 0.0604, 0.7499], ["Al", 0.0407, 0.5802, 0.7756], ["Si", 0.1055, 0.3047, 0.8013], ["O", 0.3438, 0.8776, 0.6708], ["O", 0.8089, 0.6502, 0.6283], ["O", 0.5838, 0.4126, 0.7722], ["N", 0.0374, 0.0656, 0.9632], ["Si", 0.5382, 0.3024, 0.6516], ["Al", 0.478, 0.0277, 0.6949], ["O", 0.4641, 0.1836, 0.6803], ["Si", 0.5069, 0.0396, 0.8041], ["O", 0.3659, 0.0006, 0.7789]]}, "structure_after_r2scan": {"lattice_angstrom": [[9.228, 5.328, 0.0], [-9.228, 5.328, 0.0], [0.0, 0.0, 46.193]], "sites_fractional": [["Si", 0.9997, 0.4977, 0.5924], ["Si", 0.1633, 0.8278, 0.5942], ["Si", 0.0077, 0.003, 0.5944], ["Si", 0.1627, 0.3282, 0.5949], ["Si", 0.3308, 0.6647, 0.5923], ["Si", 0.3422, 0.1737, 0.5953], ["Si", 0.5019, 0.5054, 0.5919], ["Si", 0.6748, 0.8315, 0.5934], ["Si", 0.5025, 0.9926, 0.5934], ["Si", 0.669, 0.3304, 0.5933], ["Si", 0.8325, 0.6627, 0.5925], ["Si", 0.8358, 0.1693, 0.5928], ["C", 0.1653, 0.6644, 0.5791], ["C", 0.3351, 0.9989, 0.5819], ["C", 0.1727, 0.1678, 0.5802], ["C", 0.3301, 0.4967, 0.5805], ["C", 0.5038, 0.8284, 0.5796], ["C", 0.5054, 0.3374, 0.5801], ["C", 0.67, 0.6674, 0.5782], ["C", 0.8376, 0.0021, 0.581], ["C", 0.6659, 0.1626, 0.5797], ["C", 0.8338, 0.4979, 0.5792], ["C", 0.9995, 0.8323, 0.5804], ["C", 0.0012, 0.3328, 0.579], ["Si", 0.1659, 0.6659, 0.5387], ["Si", 0.3333, 0.9999, 0.5398], ["Si", 0.1681, 0.1669, 0.5394], ["Si", 0.3319, 0.4987, 0.5391], ["Si", 0.501, 0.8323, 0.5388], ["Si", 0.501, 0.334, 0.539], ["Si", 0.6673, 0.6671, 0.5382], ["Si", 0.8341, 0.0005, 0.5393], ["Si", 0.6663, 0.1657, 0.5388], ["Si", 0.8331, 0.4995, 0.5386], ["Si", 0.9999, 0.8334, 0.5392], ["Si", 0.0005, 0.3332, 0.5387], ["C", 0.1667, 0.5, 0.5252], ["C", 0.3333, 0.8333, 0.5252], ["C", 0.1667, 1.0, 0.5252], ["C", 0.3333, 0.3333, 0.5252], ["C", 0.5, 0.6667, 0.5252], ["C", 0.5, 0.1667, 0.5252], ["C", 0.6667, 0.5, 0.5252], ["C", 0.8333, 0.8333, 0.5252], ["C", 0.6667, 1.0, 0.5252], ["C", 0.8333, 0.3333, 0.5252], ["C", 0.0, 0.6667, 0.5252], ["C", 0.0, 0.1667, 0.5252], ["Si", 0.1667, 0.5, 0.4842], ["Si", 0.3333, 0.8333, 0.4842], ["Si", 0.1667, 1.0, 0.4842], ["Si", 0.3333, 0.3333, 0.4842], ["Si", 0.5, 0.6667, 0.4842], ["Si", 0.5, 0.1667, 0.4842], ["Si", 0.6667, 0.5, 0.4842], ["Si", 0.8333, 0.8333, 0.4842], ["Si", 0.6667, 1.0, 0.4842], ["Si", 0.8333, 0.3333, 0.4842], ["Si", 0.0, 0.6667, 0.4842], ["Si", 0.0, 0.1667, 0.4842], ["C", 0.1667, 0.6667, 0.4706], ["C", 0.3333, 0.0, 0.4706], ["C", 0.1667, 0.1667, 0.4706], ["C", 0.3333, 0.5, 0.4706], ["C", 0.5, 0.8333, 0.4706], ["C", 0.5, 0.3333, 0.4706], ["C", 0.6667, 0.6667, 0.4706], ["C", 0.8333, 0.0, 0.4706], ["C", 0.6667, 0.1667, 0.4706], ["C", 0.8333, 0.5, 0.4706], ["C", 0.0, 0.8333, 0.4706], ["C", 0.0, 0.3333, 0.4706], ["Si", 0.1667, 0.6667, 0.4297], ["Si", 0.3333, 0.0, 0.4297], ["Si", 0.1667, 0.1667, 0.4297], ["Si", 0.3333, 0.5, 0.4297], ["Si", 0.5, 0.8333, 0.4297], ["Si", 0.5, 0.3333, 0.4297], ["Si", 0.6667, 0.6667, 0.4297], ["Si", 0.8333, 0.0, 0.4297], ["Si", 0.6667, 0.1667, 0.4297], ["Si", 0.8333, 0.5, 0.4297], ["Si", 0.0, 0.8333, 0.4297], ["Si", 0.0, 0.3333, 0.4297], ["C", 1.0, 0.5, 0.4162], ["C", 0.1667, 0.8333, 0.4162], ["C", 0.0, 0.0, 0.4162], ["C", 0.1667, 0.3333, 0.4162], ["C", 0.3333, 0.6667, 0.4162], ["C", 0.3333, 0.1667, 0.4162], ["C", 0.5, 0.5, 0.4162], ["C", 0.6667, 0.8333, 0.4162], ["C", 0.5, 1.0, 0.4162], ["C", 0.6667, 0.3333, 0.4162], ["C", 0.8333, 0.6667, 0.4162], ["C", 0.8333, 0.1667, 0.4162], ["Si", 1.0, 0.5, 0.3752], ["Si", 0.1667, 0.8333, 0.3752], ["Si", 0.0, 0.0, 0.3752], ["Si", 0.1667, 0.3333, 0.3752], ["Si", 0.3333, 0.6667, 0.3752], ["Si", 0.3333, 0.1667, 0.3752], ["Si", 0.5, 0.5, 0.3752], ["Si", 0.6667, 0.8333, 0.3752], ["Si", 0.5, 1.0, 0.3752], ["Si", 0.6667, 0.3333, 0.3752], ["Si", 0.8333, 0.6667, 0.3752], ["Si", 0.8333, 0.1667, 0.3752], ["C", 0.1667, 0.6667, 0.3616], ["C", 0.3333, 0.0, 0.3616], ["C", 0.1667, 0.1667, 0.3616], ["C", 0.3333, 0.5, 0.3616], ["C", 0.5, 0.8333, 0.3616], ["C", 0.5, 0.3333, 0.3616], ["C", 0.6667, 0.6667, 0.3616], ["C", 0.8333, 0.0, 0.3616], ["C", 0.6667, 0.1667, 0.3616], ["C", 0.8333, 0.5, 0.3616], ["C", 0.0, 0.8333, 0.3616], ["C", 0.0, 0.3333, 0.3616], ["H", 0.1667, 0.6667, 0.3384], ["H", 0.3333, 0.0, 0.3384], ["H", 0.1667, 0.1667, 0.3384], ["H", 0.3333, 0.5, 0.3384], ["H", 0.5, 0.8333, 0.3384], ["H", 0.5, 0.3333, 0.3384], ["H", 0.6667, 0.6667, 0.3384], ["H", 0.8333, 0.0, 0.3384], ["H", 0.6667, 0.1667, 0.3384], ["H", 0.8333, 0.5, 0.3384], ["H", 0.0, 0.8333, 0.3384], ["H", 0.0, 0.3333, 0.3384], ["Si", 0.9936, 0.4979, 0.9992], ["Si", 0.1649, 0.8327, 0.9986], ["Si", 0.0074, 0.0103, 0.9984], ["Si", 0.1668, 0.3362, 0.0013], ["Si", 0.3303, 0.6684, 0.0005], ["Si", 0.3286, 0.1665, 0.0023], ["Si", 0.4958, 0.5017, 0.0025], ["Si", 0.659, 0.8257, 0.0005], ["Si", 0.4962, 0.9981, 0.9984], ["Si", 0.661, 0.3354, 0.9988], ["Si", 0.8318, 0.6729, 0.9994], ["Si", 0.8305, 0.1641, 0.9988], ["C", 0.1624, 0.665, 0.0129], ["C", 0.3315, 0.0001, 0.0132], ["C", 0.1668, 0.1713, 0.0152], ["C", 0.3304, 0.5034, 0.0143], ["C", 0.4975, 0.8336, 0.0136], ["C", 0.4969, 0.3342, 0.0142], ["C", 0.6643, 0.665, 0.0148], ["C", 0.8306, 0.9973, 0.0115], ["C", 0.6649, 0.167, 0.0119], ["C", 0.83, 0.5033, 0.0128], ["C", 0.0013, 0.8381, 0.0121], ["C", 0.9973, 0.3313, 0.0129], ["Si", 0.1655, 0.6662, 0.0541], ["Si", 0.333, 0.9997, 0.0542], ["Si", 0.1663, 0.1672, 0.0552], ["Si", 0.3325, 0.5008, 0.0551], ["Si", 0.4995, 0.8335, 0.0544], ["Si", 0.5002, 0.3336, 0.0549], ["Si", 0.6666, 0.6661, 0.0551], ["Si", 0.8329, 0.9995, 0.0537], ["Si", 0.6663, 0.1665, 0.0537], ["Si", 0.8327, 0.5009, 0.0539], ["Si", 0.0006, 0.8343, 0.0537], ["Si", 0.9993, 0.3326, 0.0543], ["C", 0.1667, 0.5, 0.068], ["C", 0.3333, 0.8333, 0.068], ["C", 0.1667, 1.0, 0.068], ["C", 0.3333, 0.3333, 0.068], ["C", 0.5, 0.6667, 0.068], ["C", 0.5, 0.1667, 0.068], ["C", 0.6667, 0.5, 0.068], ["C", 0.8333, 0.8333, 0.068], ["C", 0.6667, 1.0, 0.068], ["C", 0.8333, 0.3333, 0.068], ["C", 0.0, 0.6667, 0.068], ["C", 0.0, 0.1667, 0.068], ["Si", 0.1667, 0.5, 0.109], ["Si", 0.3333, 0.8333, 0.109], ["Si", 0.1667, 1.0, 0.109], ["Si", 0.3333, 0.3333, 0.109], ["Si", 0.5, 0.6667, 0.109], ["Si", 0.5, 0.1667, 0.109], ["Si", 0.6667, 0.5, 0.109], ["Si", 0.8333, 0.8333, 0.109], ["Si", 0.6667, 1.0, 0.109], ["Si", 0.8333, 0.3333, 0.109], ["Si", 0.0, 0.6667, 0.109], ["Si", 0.0, 0.1667, 0.109], ["C", 0.1667, 0.6667, 0.1227], ["C", 0.3333, 0.0, 0.1227], ["C", 0.1667, 0.1667, 0.1227], ["C", 0.3333, 0.5, 0.1227], ["C", 0.5, 0.8333, 0.1227], ["C", 0.5, 0.3333, 0.1227], ["C", 0.6667, 0.6667, 0.1227], ["C", 0.8333, 0.0, 0.1227], ["C", 0.6667, 0.1667, 0.1227], ["C", 0.8333, 0.5, 0.1227], ["C", 0.0, 0.8333, 0.1227], ["C", 0.0, 0.3333, 0.1227], ["Si", 0.1667, 0.6667, 0.1635], ["Si", 0.3333, 0.0, 0.1635], ["Si", 0.1667, 0.1667, 0.1635], ["Si", 0.3333, 0.5, 0.1635], ["Si", 0.5, 0.8333, 0.1635], ["Si", 0.5, 0.3333, 0.1635], ["Si", 0.6667, 0.6667, 0.1635], ["Si", 0.8333, 0.0, 0.1635], ["Si", 0.6667, 0.1667, 0.1635], ["Si", 0.8333, 0.5, 0.1635], ["Si", 0.0, 0.8333, 0.1635], ["Si", 0.0, 0.3333, 0.1635], ["C", 1.0, 0.5, 0.177], ["C", 0.1667, 0.8333, 0.177], ["C", 0.0, 0.0, 0.177], ["C", 0.1667, 0.3333, 0.177], ["C", 0.3333, 0.6667, 0.177], ["C", 0.3333, 0.1667, 0.177], ["C", 0.5, 0.5, 0.177], ["C", 0.6667, 0.8333, 0.177], ["C", 0.5, 1.0, 0.177], ["C", 0.6667, 0.3333, 0.177], ["C", 0.8333, 0.6667, 0.177], ["C", 0.8333, 0.1667, 0.177], ["Si", 1.0, 0.5, 0.218], ["Si", 0.1667, 0.8333, 0.218], ["Si", 0.0, 0.0, 0.218], ["Si", 0.1667, 0.3333, 0.218], ["Si", 0.3333, 0.6667, 0.218], ["Si", 0.3333, 0.1667, 0.218], ["Si", 0.5, 0.5, 0.218], ["Si", 0.6667, 0.8333, 0.218], ["Si", 0.5, 1.0, 0.218], ["Si", 0.6667, 0.3333, 0.218], ["Si", 0.8333, 0.6667, 0.218], ["Si", 0.8333, 0.1667, 0.218], ["C", 0.1667, 0.6667, 0.2317], ["C", 0.3333, 0.0, 0.2317], ["C", 0.1667, 0.1667, 0.2317], ["C", 0.3333, 0.5, 0.2317], ["C", 0.5, 0.8333, 0.2317], ["C", 0.5, 0.3333, 0.2317], ["C", 0.6667, 0.6667, 0.2317], ["C", 0.8333, 0.0, 0.2317], ["C", 0.6667, 0.1667, 0.2317], ["C", 0.8333, 0.5, 0.2317], ["C", 0.0, 0.8333, 0.2317], ["C", 0.0, 0.3333, 0.2317], ["H", 0.1667, 0.6667, 0.2548], ["H", 0.3333, 0.0, 0.2548], ["H", 0.1667, 0.1667, 0.2548], ["H", 0.3333, 0.5, 0.2548], ["H", 0.5, 0.8333, 0.2548], ["H", 0.5, 0.3333, 0.2548], ["H", 0.6667, 0.6667, 0.2548], ["H", 0.8333, 0.0, 0.2548], ["H", 0.6667, 0.1667, 0.2548], ["H", 0.8333, 0.5, 0.2548], ["H", 0.0, 0.8333, 0.2548], ["H", 0.0, 0.3333, 0.2548], ["Si", 0.6685, 0.6374, 0.6444], ["N", 0.3079, 0.2007, 0.7455], ["O", 0.1778, 0.8267, 0.9636], ["O", 0.1467, 0.7378, 0.7532], ["Si", 0.845, 0.338, 0.6438], ["O", 0.2639, 0.3027, 0.7957], ["O", 0.8473, 0.1637, 0.7324], ["O", 0.8302, 0.169, 0.9616], ["O", 0.0285, 0.3924, 0.8755], ["O", 0.5873, 0.8365, 0.8828], ["Si", 0.7281, 0.7421, 0.9432], ["Al", 0.043, 0.1584, 0.6522], ["N", 0.3424, 0.3142, 0.9235], ["N", 0.292, 0.6342, 0.8552], ["Al", 0.3251, 0.8316, 0.9468], ["O", 0.1865, 0.3765, 0.7315], ["Al", 0.7382, 0.5236, 0.7542], ["O", 0.1387, 0.3111, 0.6297], ["Al", 0.7028, 0.8896, 0.668], ["O", 0.478, 0.9724, 0.9634], ["O", 0.146, 0.8043, 0.6284], ["O", 0.651, 0.0877, 0.7852], ["O", 0.0413, 0.2315, 0.8325], ["Al", 0.8165, 0.1599, 0.6937], ["O", 0.0719, 0.4118, 0.7864], ["Al", 0.4871, 0.3389, 0.9506], ["N", 0.6804, 0.3183, 0.6314], ["O", 0.3219, 0.6913, 0.7231], ["O", 0.2872, 0.8768, 0.8527], ["O", 0.4756, 0.4914, 0.9664], ["Al", 0.9225, 0.4916, 0.7055], ["O", 0.6023, 0.4582, 0.6672], ["Al", 0.4022, 0.7463, 0.8879], ["O", 0.454, 0.5762, 0.7642], ["Si", 0.9375, 0.7372, 0.8669], ["Al", 0.2761, 0.2922, 0.7127], ["O", 0.1919, 0.3516, 0.964], ["O", 0.196, 0.2162, 0.6798], ["N", 0.8643, 0.564, 0.8806], ["Al", 0.3975, 0.0871, 0.7442], ["O", 0.9457, 0.7576, 0.8331], ["O", 0.8827, 0.0579, 0.6747], ["O", 0.6269, 0.8632, 0.7503], ["Al", 0.6876, 0.5583, 0.8889], ["O", 0.8876, 0.6016, 0.7787], ["O", 0.3228, 0.6779, 0.6275], ["Si", 0.7562, 0.8865, 0.8873], ["O", 0.6397, 0.5989, 0.922], ["O", 0.7351, 0.748, 0.7893], ["N", 0.0767, 0.6684, 0.6955], ["Al", 0.0097, 0.3096, 0.7488], ["O", 0.8247, 0.6989, 0.9642], ["Al", 0.3519, 0.5541, 0.7303], ["O", 0.3298, 0.6659, 0.9635], ["O", 0.4533, 0.8645, 0.8169], ["Si", 0.1793, 0.2045, 0.9445], ["O", 0.8318, 0.3266, 0.9129], ["Si", 0.6312, 0.7243, 0.762], ["Si", 0.2592, 0.9389, 0.882], ["Al", 0.6395, 0.5557, 0.7016], ["O", 0.5009, 0.139, 0.8255], ["O", 0.5276, 0.3941, 0.8749], ["O", 0.9768, 0.4797, 0.6278], ["O", 0.4398, 0.4704, 0.7112], ["Si", 0.2175, 0.4902, 0.8779], ["O", 0.5619, 0.108, 0.7313], ["Al", 0.4146, 0.3796, 0.7703], ["O", 0.0233, 0.1695, 0.7739], ["O", 0.517, 0.5391, 0.6268], ["N", 0.3551, 0.127, 0.8799], ["O", 0.8675, 0.0376, 0.8722], ["Al", 0.8138, 0.3328, 0.949], ["O", 0.7587, 0.4904, 0.7171], ["Al", 0.1407, 0.7998, 0.6655], ["O", 0.0231, 0.0188, 0.6294], ["Si", 0.2112, 0.7528, 0.7195], ["O", 0.3276, 0.8608, 0.9067], ["O", 0.9707, 0.4733, 0.9647], ["O", 0.9742, 0.4552, 0.7418], ["Si", 0.2905, 0.7543, 0.8311], ["O", 0.3235, 0.1863, 0.9667], ["O", 0.3128, 0.9346, 0.7201], ["Al", 0.2684, 0.1094, 0.6638], ["O", 0.0562, 0.1896, 0.9163], ["Al", 0.0218, 0.2074, 0.8711], ["O", 0.0814, 0.8616, 0.8846], ["O", 0.7123, 0.715, 0.6773], ["Al", 0.9034, 0.0706, 0.9391], ["N", 0.3761, 0.2046, 0.6321], ["O", 0.6372, 0.7881, 0.9657], ["O", 0.5122, 0.9643, 0.6285], ["Al", 0.5397, 0.2248, 0.8585], ["O", 0.6996, 0.8167, 0.6296], ["N", 0.1672, 0.7093, 0.8044], ["Si", 0.1913, 0.8475, 0.7822], ["O", 0.6402, 0.0161, 0.6877], ["O", 0.5144, 0.7675, 0.6677], ["Al", 0.9058, 0.765, 0.7969], ["Al", 0.1511, 0.1068, 0.7714], ["O", 0.7249, 0.2893, 0.8626], ["O", 0.6927, 0.6559, 0.7375], ["Al", 0.3366, 0.5133, 0.9438], ["Si", 0.355, 0.2861, 0.8881], ["O", 0.2356, 0.3339, 0.8725], ["Si", 0.8624, 0.4007, 0.882], ["N", 0.3094, 0.5719, 0.9085], ["N", 0.6485, 0.3326, 0.9616], ["N", 0.8014, 0.8934, 0.9224], ["Si", 0.4229, 0.8137, 0.6479], ["O", 0.8417, 0.1921, 0.6288], ["O", 0.7827, 0.7478, 0.8746], ["N", 0.8691, 0.338, 0.68], ["O", 0.141, 0.9507, 0.6771], ["N", 0.084, 0.9222, 0.7831], ["Al", 0.6727, 0.0473, 0.7495], ["Al", 0.0404, 0.5662, 0.7755], ["Si", 0.1018, 0.2886, 0.8014], ["O", 0.3426, 0.8682, 0.6709], ["O", 0.8078, 0.6454, 0.6281], ["O", 0.5825, 0.3996, 0.7718], ["N", 0.0364, 0.0614, 0.9627], ["Si", 0.5364, 0.2947, 0.6514], ["Al", 0.4765, 0.0186, 0.6947], ["O", 0.4628, 0.174, 0.6799], ["Si", 0.5076, 0.0258, 0.8039], ["O", 0.3659, 0.9878, 0.779]]}, "definitions": "The barrier for holes is the channel's valence edge less the insulator's, and that for electrons is the insulator's conduction edge less the channel's. By our own rule, the glass's valence edge passes over one filled level for every 20 anions, which in oxides usually puts it 0.2 to 0.7 eV under the highest, and with nitrogen can put it further. Its conduction edge passes over up to as many empty levels that are spread over fewer than ten atoms.", "run_times": ["r²SCAN and HSE06 on the channel's crystal (8 atoms): 8 s on 16 vCPUs (Intel Xeon).", "melt, quench and vibrations of the glass with PET-MAD, 6 runs (122 atoms): 1,473 to 1,569 s each on 4 vCPUs (Intel Xeon).", "r²SCAN relaxation of the glass in the DFT code, 6 runs (122 atoms): 117 to 403 s each on 16 vCPUs (AMD EPYC, Intel Xeon).", "levels of the glass in the DFT code, once with HSE06 and twice with dielectric-dependent PBE0, 6 runs (122 atoms): 204 to 504 s each on 16 vCPUs (Intel Xeon).", "melt and quench of the insulator on the channel with PET-MAD, 10 runs (294 atoms): 1,216 to 2,300 s each on 16 vCPUs (AMD EPYC, Intel Xeon).", "r²SCAN relaxation of the stack in the DFT code, 10 runs (390 atoms): 156 to 381 s each on 16 vCPUs (AMD EPYC, Intel Xeon)."]}